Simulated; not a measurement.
{"material": "amorphous Ga₅₃In₂₅Al₁₂Zn₁₀ oxide", "family": "amorphous oxide semiconductors", "design": {"base": "Ga", "second": "Zn", "second_percent": 10, "third": "Al", "third_percent": 12, "fourth": "In", "fourth_percent": 25}, "nominal_atomic_percent": {"Al": 4.9, "Ga": 21.63, "In": 10.2, "O": 59.18, "Zn": 4.08}, "method": "The learned potential PET-MAD-S 1.6 cooled 6 melts of about 98 atoms (starting temperature 3300 to 3500 K) at 73 to 220 K/ps, with its pressure corrected to DFT's, to 45% of their starting temperature, and then to 300 K in a few ps. r²SCAN+rVV10 then relaxed each glass's atoms and volume at 0 K. Springs kept the hot anions from pairing. So fast a quench leaves more disorder than a real glass has, and the composition may really crystallise or unmix. VASP then calculated the cells in r²SCAN+rVV10 at one k-point, without spin. A cell counts as relaxed if no force is over 0.15 eV/Å. A learned potential proposes how the ions follow a strain or a field, and directions in which it slides are pinned. That can leave one cell's modulus a fifth too high. The moduli are Voigt's averages, an upper bound. Neighbours are counted within 1.32 times the cation's usual distance to its three nearest anions, and their means are over the cations. The mean bond length averages each kind of bond's median. The formation energy is from the elements' crystals and molecules, whose runs had their own cutoff and k-meshes, with no correction. The electrons' responses are plain r²SCAN's. The spectrum is of independent electrons on a finer mesh, with the empty bands raised by HSE06's shift. Tauc's line is fitted where α is 30,000 to 200,000 per cm, and no gap is given where it ends well below the cells' lowest transitions. The index is at 633 nm, from ε∞ in a finite field, with that spectrum's dispersion.", "check_against_measurements": {"summary": "Against measurements on dense films and bulk glasses of oxides and oxynitrides, this method's mean error, and its root-mean-square error in a change, were: density 1% low and 5% (45 cases); Young's modulus 18% low and 21% (29 cases); index 1% high and 3% (34 cases); dielectric constant κ 3% low and 37% (76 cases); Tauc gap 13% low and 23% (31 cases, and 1 with no value). Over amorphous materials of all sorts, they were 1% high and 2% for 50 bond lengths, and 1% high and 13% for 53 coordination numbers. No formation energy or thermal conductivity was compared.", "properties": {"density": {"bar": "met", "least_change_taken_as_resolved": "12%"}, "Young's modulus": {"bar": "missed, with an error in a change of 21% (23% among films), against a bar of 11% and 64% for predicting no change", "least_change_taken_as_resolved": "26%"}, "refractive index": {"bar": "missed, with an error in a change of 4.1% among films, against a bar of 3.5% and 19% for predicting no change", "least_change_taken_as_resolved": "7%"}, "dielectric constant κ": {"bar": "missed, with an error in a change of 37% (45% among films), against a bar of 15% and 90% for predicting no change", "least_change_taken_as_resolved": "57%"}, "mean bond length": {"bar": "missed, with an error in a change of 2.7% among films, against a bar of 2% and 22% for predicting no change", "least_change_taken_as_resolved": "4%"}, "mean coordination number": {"bar": "missed, with an error in a change of 13% (15% among films), against a bar of 10% and 69% for predicting no change", "least_change_taken_as_resolved": "17%"}}}, "density_g_per_cm3": {"mean": 5.413, "standard_error": 0.074, "cells": 6}, "youngs_modulus_gpa": {"mean": 113.07, "standard_error": 3.463, "cells": 6}, "refractive_index": {"mean": 1.925, "standard_error": 0.017, "cells": 4}, "static_dielectric_constant": {"mean": 12.051, "standard_error": 0.588, "cells": 4}, "mean_coordination": {"mean": 4.725, "standard_error": 0.05, "cells": 6}, "mean_bond_length_angstrom": {"mean": 1.961, "standard_error": 0.006, "cells": 6}, "formation_energy_ev_per_atom": {"mean": -2.056, "standard_error": 0.009, "cells": 6}, "reuss_lower_bound_on_youngs_modulus_gpa": 108.492, "neighbours": {"Al": {"O": {"number": 4.31, "median_distance_angstrom": 1.778}}, "Ga": {"O": {"number": 4.449, "median_distance_angstrom": 1.878}}, "In": {"O": {"number": 5.617, "median_distance_angstrom": 2.152}}, "O": {"Al": {"number": 0.359, "median_distance_angstrom": 1.778}, "Ga": {"number": 1.624, "median_distance_angstrom": 1.878}, "In": {"number": 0.968, "median_distance_angstrom": 2.152}, "Zn": {"number": 0.307, "median_distance_angstrom": 2.011}}, "Zn": {"O": {"number": 4.458, "median_distance_angstrom": 2.011}}}, "notes_on_the_results": {"remarks": ["1 of the 6 melts showed Bragg peaks at first, and ended amorphous only when cooled again, faster.", "HSE06's highest filled and lowest empty levels at Γ, which may be a defect's, lie 3.30, 2.98, 3.21, 2.76 eV apart in the cells. It puts the six levels on each side of the gap 1.21 eV further apart, on average, than r²SCAN does.", "No Tauc gap is given, since the fitted line ends below the cells' lowest transitions.", "The cells' own indices are 1.902, 1.891, 1.942, 1.966, and those cells' mean density is 5.432 g/cm³."]}, "run_times": ["melt and quench on the learned potential PET-MAD-S 1.6 (with VASP's single points, to correct its pressure), 6 runs (98 atoms): 2,013 to 3,335 s each on 16 vCPUs (Intel Xeon).", "r²SCAN+rVV10 relaxation in VASP, 6 runs (98 atoms): 1,752 to 6,381 s each on 16 vCPUs (AMD EPYC, Intel Xeon).", "r²SCAN response to a field in VASP, 4 runs (98 atoms): 1,890 to 4,122 s each on 16 vCPUs (AMD EPYC, Intel Xeon).", "r²SCAN+rVV10 force constants in VASP, 4 runs (98 atoms): 1,407 to 2,267 s each on 16 vCPUs (AMD EPYC, Intel Xeon).", "r²SCAN+rVV10 elastic constants in VASP, 6 runs (98 atoms): 1,969 to 4,345 s each on 16 vCPUs (AMD EPYC, Intel Xeon).", "HSE06 levels in VASP, 4 runs (98 atoms): 198 to 1,166 s each on 16 vCPUs (AMD EPYC, Intel Xeon).", "r²SCAN optical spectrum in VASP, 4 runs (98 atoms): 1,939 to 3,809 s each on 16 vCPUs (AMD EPYC, Intel Xeon)."]}